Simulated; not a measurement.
{"formula": "Mg3Fe4V6O24", "space_group": "P-1", "property": "surface energy and band edges", "of": {"face": "(0 1 0)", "termination": "O (out of FeO3), with FeO2 (out of FeO3) at 0.59 Å and V at 0.94 Å beneath it as cut"}, "method": {"name": "r²SCAN+U (U = 2.5 eV on Fe and 1 eV on V) on a slab, with HSE06 for the band edges that are marked so", "program": "dft", "known_error": "Magnets with a gap are untested, and on ten faces of other crystals ionisation energies were on average 0.8 eV too low in r²SCAN and 0.4 eV off in HSE06, and up to 1.7 and 1.1 too low. No slab in those tests had a U."}, "notes": ["The slab was started in the crystal's magnetic order, and no other was tried at the face.", "The band edges are the crystal's own, and leave out the face's states in the gap.", "The moments are sizes, for each element's outermost atoms, however deep those lie. Each is within a sphere whose radius is about 0.4 of its atom's shortest bond, so a change in that bond at the face changes the value by that alone.", "The cut isn't flat, but goes round some atoms.", "The cut breaks 9.6 Fe–O (2.07 to 2.11 Å) and 3.2 Mg–O (2.03 Å) bonds per nm², for the two new faces together.", "With a U, the d or f electrons at a face may have several states, and no other was sought.", "The slab is bare and stoichiometric. A learned potential (PET-OMat) chose its cut and starting positions, from which r²SCAN+U relaxed it, with its middle held. A reconstruction may have been missed.", "The remaining notes are on the crystal's structure and ground state.", "In our tests on oxides, the gap in r²SCAN with a U missed measured ones by 0.5 eV on average, and was about as often too wide as too narrow.", "r²SCAN+U can choose the wrong magnetic order, or give one to a crystal that really has none."], "structure": {"cell": {"a": 6.657, "b": 8.053, "c": 9.738, "alpha": 105.12, "beta": 106.13, "gamma": 101.99}, "sites": [["Mg", "1a", 0, 0, 0], ["Mg", "2i", 0.2784, 0.7967, 0.2902], ["Fe", "2i", 0.0495, 0.7133, 0.5168], ["Fe", "2i", 0.3804, 0.4552, 0.1107], ["V", "2i", 0.0997, 0.5916, 0.8322], ["V", "2i", 0.225, 0.1559, 0.7739], ["V", "2i", 0.3953, 0.2271, 0.3707], ["O", "2i", 0.0123, 0.2142, 0.6666], ["O", "2i", 0.0692, 0.5518, 0.6421], ["O", "2i", 0.1194, 0.8017, 0.9141], ["O", "2i", 0.1313, 0.5357, 0.1527], ["O", "2i", 0.1866, 0.9384, 0.6922], ["O", "2i", 0.219, 0.1997, 0.9583], ["O", "2i", 0.2325, 0.2796, 0.4689], ["O", "2i", 0.2584, 0.0184, 0.2349], ["O", "2i", 0.332, 0.5361, 0.9225], ["O", "2i", 0.3589, 0.7692, 0.4995], ["O", "2i", 0.4425, 0.3753, 0.2789], ["O", "2i", 0.473, 0.2684, 0.7719]], "relaxed_in": "r²SCAN+U (U = 2.5 eV on Fe and 1 eV on V)", "starting_structure": "a calculated one from the Materials Project", "slab": {"atoms": 111, "thickness_A": 22.2, "surface_cell": {"a": 6.66, "b": 9.74, "gamma": 73.9}}}, "values": {"surface_energy_J_per_m2": 0.64, "ionisation_energy_eV": 7.74, "electron_affinity_eV": 5.07, "ionisation_energy_hse06_eV": 8.49, "electron_affinity_hse06_eV": 4.8, "gap_at_face_eV": 2.19, "filled_surface_states_above_valence_top_eV": 0.48, "tensile_surface_stress_averaged_over_directions_N_per_m": 1.7, "outer_atoms_move_out_from_slab_middle_A": {"O": -0.14}, "moment_within_spheres_of_topmost_atoms_μB": {"Fe": 3.78}, "their_moment_within_spheres_in_the_crystal_μB": {"Fe": 3.91}}, "ground_state": {"method": "r²SCAN+U", "program": "dft", "energy_above_hull_meV_per_atom": 2, "magnetic_order": "antiferromagnetic"}, "run_times": {"this_property": ["The learned potential PET-OMat, first guess at the structure, which DFT may not use (37 atoms): 11 s on 4 vCPUs (AMD EPYC).", "The learned potential PET-OMat, screening and relaxations of candidate slabs, 4 runs: from 3.0 min (at most 96 atoms, 1 face) to 22 min (at most 200 atoms, 9 faces) on 16 vCPUs, summing to 34 min.", "r²SCAN+U relaxation in a fixed cell, 5 runs (spin-polarised, cell with vacuum): from 68 s (74 atoms, 6 k-points, 6 steps) to 8.9 min (111 atoms, 6 k-points, 7 steps) on 16 vCPUs, summing to 25 min.", "r²SCAN+U relaxation in a fixed cell (222 atoms, 3 k-points, spin-polarised, cell with vacuum, 6 steps): 9.3 min on 32 vCPUs (Intel Xeon).", "r²SCAN+U single point, 11 runs (spin-polarised): from 22 s (74 atoms, 4 k-points, cell with vacuum) to 9.9 min (148 atoms, 4 k-points, cell with vacuum) on 16 vCPUs, summing to 31 min.", "r²SCAN+U single point with band energies, 4 runs (spin-polarised): from 31 s (37 atoms, 18 k-points, bands at 1 k-point) to 10 min (222 atoms, 4 k-points, bands at 11 k-points, cell with vacuum) on 16 vCPUs, summing to 20 min.", "HSE06 single point with band energies (37 atoms, 18 k-points, bands at 2 k-points, spin-polarised): 2.7 min on 16 vCPUs (AMD EPYC).", "HSE06 single point, 2 runs (spin-polarised, cell with vacuum): 2.6 min (74 atoms, 4 k-points) and 14 min (148 atoms, 2 k-points) on 16 vCPUs.", "Together these used 39 vCPU-hours.", "These runs were for 3 cuts of its faces together."]}}